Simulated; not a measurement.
{"molecule": "CuCl(PMe3)", "what": "How chloro(trimethylphosphine)copper ionises, takes up an electron and breaks into ions, in the gas", "formula": "C3H9ClCuP", "ligands": {"PMe3": "trimethylphosphine"}, "about": "Each species is calculated as one molecule in vacuum, in its lowest form found. Molecules are chosen to fill series, and some have never been made.", "series": ["The ions of MCl(PMe3), in the gas", "The ions of Cu(PMe3)X, in the gas", "The ions of CuClL (L neutral), in the gas", "Ions by the loss of Cl from MCl(PMe3), in the gas", "Ions by the loss of X from Cu(PMe3)X, in the gas", "Ions by the loss of Cl from CuClL (L neutral), in the gas", "Ions by the loss of PMe3 from MCl(PMe3), in the gas", "Ions by the loss of PMe3 from Cu(PMe3)X, in the gas", "Ions by the loss of L from CuClL (L neutral), in the gas"], "method": {"program": "PySCF 2.15.1, with density fitting. Our own code converges most of its orbitals, by direct minimisation, moves the atoms, and does some of its sums in a faster order.", "structures": "Relaxed in ωB97X-D3(BJ) and def2-TZVP (def2-SVP on C and H past 12 atoms), with core potentials beyond Kr, and with diffuse s and p functions for an anion. Differences of its forces gave the harmonic vibrations. Hirshfeld's charges and spins rest on spherical, spin-restricted Hartree–Fock atoms in their ground configurations, with fractional fillings.", "search": "A neutral's shapes, conformers and spins were searched with the learned potential OrbMol-v2, and then with DFT. Each ion was relaxed in its likely spins, first in def2-SVP, from the neutral's structure, from forms that the potential proposed and, with up to 8 atoms, from stretched and bent ones. It's the lowest form that any start reached, even if its bonds changed. Other isomers weren't searched for, and may lie lower. For CuCl(PMe3)⁻, a low form with other bonds that the search had passed over was then tried in ωB97M-V. Whatever its spin, such a further form is given only if, with the shared terms, it's over 0.05 eV below the first in ωB97M-V, and below it in another functional too.", "energies": "Differences of single points on those structures, with all electrons and scalar relativity (X2C), in x2c-TZVPPall with diffuse s, p and d functions (on H, x2c-TZVPall with a diffuse s). Each electronic state is the lowest found in ωB97X-D3(BJ), and the other methods start from it. Open shells are unrestricted, and so is a singlet where that was found to lower it. The main method is ωB97M-V, whose VV10 term is added after convergence, and B2GP-PLYP is a double hybrid. Each species has the spin that is lowest in ωB97M-V, unless all three other functionals put another lower. PBE0, and r²SCAN more so, tend to spread a hole or an extra electron too widely, which makes such ions too stable. An anion counts only if it holds its electron, in ωB97M-V and at its own structure, since the energy of one that doesn't depends on the basis.", "CCSD(T)": "On BHandHLYP's determinant of the same state, in x2c-QZVPPall with diffuse s to f functions (on H, x2c-TZVPPall with diffuse s and p). The empty orbitals are cut to the natural ones with fillings over about 10⁻⁴, and MP2 adds the rest. The valence is correlated, with the outer core of groups 1 to 12 and the filled d shell of groups 13 and 14. It isn't extrapolated to a complete basis.", "shared_terms": "Every method's value includes the same spin–orbit shift, from two-component X2C with Boettger's screening, in a split-valence basis, with 30% exact and 70% non-collinear Slater exchange, whose spin part is scaled where a transition metal's spin would otherwise change. In tests that scaling itself lowered a state by up to 0.14 eV (2% of an ionisation energy), and which states had it isn't recorded. The shift can also miss much of a degenerate level's lowering, which matters most in small radicals of heavy metals. Adiabatic values and thresholds are for 0 K, with the same unscaled zero-point energies. Vertical ones have none. An affinity is positive where the anion lies below the neutral.", "neutrals_whose_search_was_refined_in_PBE0-D3(BJ)_in_dft": ["CuCl(PMe3)", "CuCl", "PMe3"]}, "checks_against_measurements": ["On 24 measured vertical ionisation energies of transition metals' compounds (d⁰ and d¹⁰ halides and oxides, metallocenes and two carbonyls), ωB97M-V is off by a mean of 0.22 eV (2.3%), which passes the limit of 5% that was set beforehand, as do its trends. It had no case like this one, so this counts as unchecked.", "On 23 measured adiabatic ionisation energies of transition metals' compounds (small oxides, carbonyls, Cp compounds and three monofluorides), ωB97M-V is off by a mean of 0.22 eV (2.9%), which passes the limit of 5% that was set beforehand, as do its trends. It had no case like this one, so this counts as unchecked.", "On 36 measured adiabatic electron affinities of transition metals' compounds (mostly oxides and carbonyls, with only two halides), ωB97M-V is off by a mean of 0.20 eV (9.8%), which passes the limit of 12% that was set beforehand, as do its trends. It had no case like this one, so this counts as unchecked.", "On 14 measured vertical detachment energies (two thirds of them of metal halides' closed-shell anions), ωB97M-V is off by a mean of 0.13 eV (2.7%), but that is too few to judge. It gave no value for 1 more. Its mean signed error is -2.0%, and its largest is 0.22 eV. Its differences between related molecules are 17% off, and 5 of the 5 that are clearly not zero have the right sign. The other methods' mean errors are PBE0-D3(BJ) 11.1% on 14, r²SCAN-D4 15.0% on 14, B2GP-PLYP-D3(BJ) 5.4% on 14, CCSD(T) 1.2% on 14.", "On 16 measured thresholds of dissociative ionisation (of halomethanes, three hydrides and three carbonyls), ωB97M-V is off by a mean of 0.25 eV (2.1%), which passes the limit of 3% that was set beforehand, as do its trends. It had no case like this one, so this counts as unchecked.", "Vertical affinities and the other thresholds have no check of their own."], "check_of_the_search": "120 of these molecules, of up to 25 atoms, were drawn at random and calculated again from other starts, with twice the search. Of 63 main-group ones, 59 kept their ionisation energies and adiabatic affinity within 0.05 eV (about 0.5% of an ionisation energy), and in 1 a value changed by over 0.2 eV or only one search found the ion. Of 57 with a transition metal, 54 kept their ionisation energies and adiabatic affinity within 0.05 eV (about 0.5% of an ionisation energy), and in none a value changed by over 0.2 eV or only one search found the ion.", "check_in_a_second_code": "Psi4 1.11 repeated ωB97M-V's single points for 56 small molecules drawn at random, from its own first guess and with no search for the electronic state. Of 99 adiabatic ionisation energies and affinities, 88 agree within 0.02 eV (about 0.2% of an ionisation energy, or 1% of an affinity), and 9 differ by over 0.1 eV. In 8 of those Psi4's total energies are the higher, as they would be if it stopped in a higher state. The median difference is 0.3 meV. ", "doubts": ["Some of these results are doubtful; see the notes after them."], "ionisation": {"vertical_ionisation_energy": {"eV": {"ωB97M-V": 8.81, "PBE0-D3(BJ)": 8.61, "r²SCAN-D4": 8.52, "B2GP-PLYP-D3(BJ)": 9.51, "CCSD(T)": 9.11}, "agreement": "They agree on its sign, and span 0.99 eV (11% of ωB97M-V's).", "of_which_eV": {"spin–orbit": -0.05}}, "adiabatic_ionisation_energy": {"eV": {"ωB97M-V": 8.51, "PBE0-D3(BJ)": 8.31, "r²SCAN-D4": 8.28, "B2GP-PLYP-D3(BJ)": 9.26, "CCSD(T)": 8.83}, "agreement": "They agree on its sign, and span 0.98 eV (12% of ωB97M-V's).", "of_which_eV": {"zero-point": 0.0, "spin–orbit": 0.0}}, "the_ion's_relaxation_from_the_neutral's_structure_in_ωB97M-V_eV": -0.35, "the_orbital_that_is_emptied_in_ωB97M-V": {"percent_on": {"Cl 3p": 56, "Cu 3d": 41}, "rms_radius_Å": 1.6, "without_that_electron_it_is_a": "doublet"}}, "attachment": {"adiabatic_electron_affinity": {"eV": {"ωB97M-V": -0.58, "PBE0-D3(BJ)": -0.5, "r²SCAN-D4": -0.49, "B2GP-PLYP-D3(BJ)": -0.68, "CCSD(T)": -0.62}, "agreement": "They agree on its sign, and span 0.19 eV (33% of ωB97M-V's).", "of_which_eV": {"zero-point": 0.04, "spin–orbit": 0.0}}, "anion's_vertical_detachment_energy": {"eV": {"ωB97M-V": 0.26, "PBE0-D3(BJ)": 0.38, "r²SCAN-D4": 0.54, "B2GP-PLYP-D3(BJ)": 0.29, "CCSD(T)": 0.37}, "agreement": "They agree on its sign, and span 0.28 eV (108% of ωB97M-V's).", "of_which_eV": {"spin–orbit": 0.0}}, "the_extra_electron's_orbital_in_the_relaxed_anion_in_ωB97M-V": {"percent_on": {"Cu 4s": 62, "P 3s": 5, "P 3p": 5, "beyond the free atoms' filled and partly filled shells": 21}, "rms_radius_Å": 2.8, "without_that_electron_it_is_a": "singlet"}, "notes": ["At the neutral's structure, CuCl(PMe3)⁻ isn't bound in these calculations, so no vertical affinity is given.", "In ωB97M-V the anion lies above the neutral and a free electron, so it's at best metastable.", "With its dipole of 9.3 D in ωB97M-V, the neutral probably does hold an electron at its own structure, in a diffuse orbital, by up to a few tenths of an eV."]}, "breaking": {"a_threshold_is": "The least energy that an electron has to bring, for two parts at rest in their lowest forms. An ion can appear later than that, since no barrier or rate of breaking is calculated, and attachment happens only at the molecule's resonances, which aren't calculated either. A negative threshold means that the step gives out energy. To break a bond into neutrals or an ion pair, an electron usually has to excite the molecule first, which can take several eV more than the energy given. Only the breaks that are listed were calculated, and another, such as one within a ligand or the loss of H2 or HX, may need less.", "breaks": [{"parts": [{"species": "Cu(PMe3)", "name": "(trimethylphosphine)copper", "spins": {"Cu(PMe3)": "doublet", "Cu(PMe3)⁺": "singlet", "Cu(PMe3)⁻": "singlet"}, "in_ωB97M-V_eV": {"adiabatic ionisation energy": 5.02, "adiabatic electron affinity, to Cu(PMe3)⁻ (as loosely held pieces)": 0.57}, "notes": ["Cu(PMe3)⁻ has 1 stretched or broken Cu–P bond (4.77 Å). Without the long bond, its pieces are Cu (Hirshfeld charge -0.82) and C3H9P (Hirshfeld charge -0.17).", "In the search's def2-SVP, the lowest form with the neutral's bonds is a triplet 1.3 eV higher, which may not be a minimum."]}, {"species": "Cl", "name": "chlorine atom", "spins": {"Cl": "doublet", "Cl⁺": "triplet", "Cl⁻": "singlet"}, "in_ωB97M-V_eV": {"adiabatic ionisation energy": 12.99, "adiabatic electron affinity": 3.59}}], "thresholds": [{"bond dissociation energy at 0 K": "CuCl(PMe3) → Cu(PMe3) + Cl", "eV": {"ωB97M-V": 5.2, "PBE0-D3(BJ)": 5.09, "r²SCAN-D4": 5.2, "B2GP-PLYP-D3(BJ)": 5.2, "CCSD(T)": 5.25}, "agreement": "They agree on its sign, and span 0.16 eV (3% of ωB97M-V's).", "of_which_eV": {"zero-point": -0.05, "spin–orbit": -0.04}}, {"dissociative ionisation": "e⁻ + CuCl(PMe3) → Cu(PMe3)⁺ + Cl + 2 e⁻", "eV": {"ωB97M-V": 10.22, "PBE0-D3(BJ)": 10.2, "r²SCAN-D4": 10.51, "B2GP-PLYP-D3(BJ)": 10.28, "CCSD(T)": 10.37}, "agreement": "They agree on its sign, and span 0.31 eV (3% of ωB97M-V's).", "of_which_eV": {"zero-point": -0.03, "spin–orbit": -0.04}, "dissociation_energy_of_CuCl(PMe3)⁺_into_these_in_ωB97M-V_eV": 1.71}, {"dissociative ionisation": "e⁻ + CuCl(PMe3) → Cu(PMe3) + Cl⁺ + 2 e⁻", "eV": {"ωB97M-V": 18.18, "PBE0-D3(BJ)": 18.07, "r²SCAN-D4": 18.23, "B2GP-PLYP-D3(BJ)": 18.09, "CCSD(T)": 18.15}, "agreement": "They agree on its sign, and span 0.16 eV (1% of ωB97M-V's).", "of_which_eV": {"zero-point": -0.05, "spin–orbit": -0.01}, "dissociation_energy_of_CuCl(PMe3)⁺_into_these_in_ωB97M-V_eV": 9.67}, {"dissociative attachment": "e⁻ + CuCl(PMe3) → Cu(PMe3)⁻ (as loosely held pieces) + Cl", "eV": {"ωB97M-V": 4.62, "PBE0-D3(BJ)": 4.57, "r²SCAN-D4": 4.82, "B2GP-PLYP-D3(BJ)": 4.76, "CCSD(T)": 4.64}, "agreement": "They agree on its sign, and span 0.25 eV (5% of ωB97M-V's).", "of_which_eV": {"zero-point": -0.08, "spin–orbit": -0.04}, "dissociation_energy_of_CuCl(PMe3)⁻_into_these_in_ωB97M-V_eV": 4.05}, {"dissociative attachment": "e⁻ + CuCl(PMe3) → Cu(PMe3) + Cl⁻", "eV": {"ωB97M-V": 1.61, "PBE0-D3(BJ)": 1.57, "r²SCAN-D4": 1.63, "B2GP-PLYP-D3(BJ)": 1.69, "CCSD(T)": 1.73}, "agreement": "They agree on its sign, and span 0.16 eV (10% of ωB97M-V's).", "of_which_eV": {"zero-point": -0.05, "spin–orbit": 0.0}, "dissociation_energy_of_CuCl(PMe3)⁻_into_these_in_ωB97M-V_eV": 1.04}, {"ion pair": "e⁻ + CuCl(PMe3) → Cu(PMe3)⁺ + Cl⁻ + e⁻", "eV": {"ωB97M-V": 6.63, "PBE0-D3(BJ)": 6.68, "r²SCAN-D4": 6.94, "B2GP-PLYP-D3(BJ)": 6.77, "CCSD(T)": 6.85}, "agreement": "They agree on its sign, and span 0.31 eV (5% of ωB97M-V's).", "of_which_eV": {"zero-point": -0.03, "spin–orbit": 0.0}}]}, {"parts": [{"species": "CuCl", "name": "copper monochloride", "spins": {"CuCl": "singlet", "CuCl⁺": "doublet", "CuCl⁻": "doublet"}, "in_ωB97M-V_eV": {"adiabatic ionisation energy": 10.04, "adiabatic electron affinity": 1.28}}, {"species": "PMe3", "name": "trimethylphosphine", "spins": {"PMe3": "singlet", "PMe3⁺": "doublet"}, "in_ωB97M-V_eV": {"adiabatic ionisation energy": 7.79}, "notes": ["No form of PMe3⁻ was found that holds its electron and lies less than 1 eV above PMe3, in ωB97X-D3(BJ) and without zero-point energy."]}], "thresholds": [{"bond dissociation energy at 0 K": "CuCl(PMe3) → CuCl + PMe3", "eV": {"ωB97M-V": 2.19, "PBE0-D3(BJ)": 2.34, "r²SCAN-D4": 2.62, "B2GP-PLYP-D3(BJ)": 2.45, "CCSD(T)": 2.46}, "agreement": "They agree on its sign, and span 0.43 eV (20% of ωB97M-V's).", "of_which_eV": {"zero-point": -0.06, "spin–orbit": 0.0}}, {"dissociative ionisation": "e⁻ + CuCl(PMe3) → CuCl⁺ + PMe3 + 2 e⁻", "eV": {"ωB97M-V": 12.23, "PBE0-D3(BJ)": 12.29, "r²SCAN-D4": 12.44, "B2GP-PLYP-D3(BJ)": 12.57, "CCSD(T)": 12.59}, "agreement": "They agree on its sign, and span 0.36 eV (3% of ωB97M-V's).", "of_which_eV": {"zero-point": -0.07, "spin–orbit": -0.05}, "dissociation_energy_of_CuCl(PMe3)⁺_into_these_in_ωB97M-V_eV": 3.72}, {"dissociative ionisation": "e⁻ + CuCl(PMe3) → CuCl + PMe3⁺ + 2 e⁻", "eV": {"ωB97M-V": 9.98, "PBE0-D3(BJ)": 9.92, "r²SCAN-D4": 10.13, "B2GP-PLYP-D3(BJ)": 10.13, "CCSD(T)": 10.3}, "agreement": "They agree on its sign, and span 0.38 eV (4% of ωB97M-V's).", "of_which_eV": {"zero-point": -0.08, "spin–orbit": 0.0}, "dissociation_energy_of_CuCl(PMe3)⁺_into_these_in_ωB97M-V_eV": 1.47}, {"dissociative attachment": "e⁻ + CuCl(PMe3) → CuCl⁻ + PMe3", "eV": {"ωB97M-V": 0.91, "PBE0-D3(BJ)": 0.95, "r²SCAN-D4": 1.05, "B2GP-PLYP-D3(BJ)": 1.13, "CCSD(T)": 1.13}, "agreement": "They agree on its sign, and span 0.22 eV (24% of ωB97M-V's).", "of_which_eV": {"zero-point": -0.07, "spin–orbit": 0.0}, "dissociation_energy_of_CuCl(PMe3)⁻_into_these_in_ωB97M-V_eV": 0.33}, {"ion pair": "e⁻ + CuCl(PMe3) → CuCl⁻ + PMe3⁺ + e⁻", "eV": {"ωB97M-V": 8.7, "PBE0-D3(BJ)": 8.53, "r²SCAN-D4": 8.56, "B2GP-PLYP-D3(BJ)": 8.81, "CCSD(T)": 8.98}, "agreement": "They agree on its sign, and span 0.45 eV (5% of ωB97M-V's).", "of_which_eV": {"zero-point": -0.09, "spin–orbit": 0.0}}]}], "notes": ["In ωB97M-V the lowest dissociative ionisation here is e⁻ + CuCl(PMe3) → CuCl + PMe3⁺ + 2 e⁻, at 9.98 eV. It's the lowest in the other methods too.", "In ωB97M-V the lowest dissociative attachment here is e⁻ + CuCl(PMe3) → CuCl⁻ + PMe3, at 0.91 eV. It's the lowest in the other methods too."]}, "structures": [{"species": "CuCl(PMe3)", "spin": "singlet", "in_ωB97X-D3(BJ)": {"parts": [{"part": "Cu", "count": 1, "Hirshfeld_charge_e": 0.21}, {"part": "Cl", "count": 1, "distances_Å": {"Cu–Cl": 2.107}, "Hirshfeld_charge_e": -0.48}, {"part": "PMe3", "count": 1, "distances_Å": {"Cu–P": 2.173}, "Hirshfeld_charge_e": 0.27}], "angles_degrees": {"Cl–Cu–P": [180]}, "zero_point_energy_eV": 3.178, "atoms_Å": "Cu 0.000 0.000 0.000; Cl 0.525 -1.925 0.677; C 0.817 2.909 -1.494; P -0.535 1.985 -0.704; C -1.130 3.127 0.581; C -1.859 2.030 -1.950; H 0.479 3.903 -1.827; H 1.644 3.027 -0.780; H 1.190 2.343 -2.358; H -1.380 4.110 0.154; H -2.022 2.702 1.063; H -0.353 3.250 1.349; H -2.769 1.577 -1.533; H -2.076 3.063 -2.263; H -1.555 1.440 -2.827"}}, {"species": "CuCl(PMe3)⁺", "spin": "doublet", "⟨S²⟩_in_ωB97M-V": 0.75, "starts_relaxed": {"by the learned potential": 22, "by DFT": 3}, "in_ωB97X-D3(BJ)": {"parts": [{"part": "Cu", "count": 1, "Hirshfeld_charge_e": 0.58, "Hirshfeld_spin": 0.47}, {"part": "Cl", "count": 1, "distances_Å": {"Cu–Cl": 2.075}, "Hirshfeld_charge_e": -0.22, "Hirshfeld_spin": 0.27}, {"part": "PMe3", "count": 1, "distances_Å": {"Cu–P": 2.239}, "Hirshfeld_charge_e": 0.63, "Hirshfeld_spin": 0.26}], "angles_degrees": {"Cl–Cu–P": [104]}, "zero_point_energy_eV": 3.175, "atoms_Å": "Cu 0.000 0.000 0.000; Cl -1.603 -0.963 0.899; C 0.295 3.018 -1.557; P -0.875 1.931 -0.722; C -1.555 2.802 0.695; C -2.214 1.549 -1.858; H -0.230 3.934 -1.871; H 1.115 3.291 -0.877; H 0.710 2.521 -2.446; H -2.045 3.727 0.353; H -2.288 2.156 1.199; H -0.754 3.057 1.404; H -2.946 0.904 -1.351; H -2.700 2.485 -2.175; H -1.824 1.025 -2.742"}}, {"species": "CuCl(PMe3)⁻", "spin": "doublet", "⟨S²⟩_in_ωB97M-V": 0.75, "starts_relaxed": {"by the learned potential": 18, "by DFT": 3}, "in_ωB97X-D3(BJ)": {"parts": [{"part": "Cu", "count": 1, "Hirshfeld_charge_e": -0.35, "Hirshfeld_spin": 0.8}, {"part": "Cl", "count": 1, "distances_Å": {"Cu–Cl": 2.296}, "Hirshfeld_charge_e": -0.56, "Hirshfeld_spin": 0.03}, {"part": "PMe3", "count": 1, "distances_Å": {"Cu–P": 2.258}, "Hirshfeld_charge_e": -0.09, "Hirshfeld_spin": 0.17}], "angles_degrees": {"Cl–Cu–P": [99]}, "zero_point_energy_eV": 3.136, "atoms_Å": "Cu 0.000 0.000 0.000; Cl 0.452 0.046 -2.251; C 2.190 2.544 -0.042; P 0.488 2.150 0.490; C 0.396 2.985 2.116; C -0.491 3.272 -0.567; H 2.405 3.625 -0.005; H 2.904 2.006 0.600; H 2.304 2.167 -1.069; H 0.695 4.045 2.061; H -0.634 2.913 2.497; H 1.049 2.455 2.826; H -1.550 3.215 -0.273; H -0.149 4.318 -0.505; H -0.404 2.902 -1.600"}}], "notes_on_the_results": {"doubts": ["ωB97M-V is 0.36 eV from CCSD(T) for e⁻ + CuCl(PMe3) → CuCl⁺ + PMe3 + 2 e⁻, so the main value is unsure.", "The double hybrid lies 0.75 eV outside the other functionals' range for the adiabatic ionisation energy (and over 0.6 eV for the vertical ionisation energy). Either side may be wrong, as where one determinant describes a species badly.", "In B2GP-PLYP-D3(BJ), CuCl(PMe3)⁺ at the neutral's structure slid away from the electronic state that it started in."]}, "run_times": ["ωB97X-D3(BJ) relaxations of a neutral species, with its vibrations, and its single points in four functionals and with spin–orbit coupling, and its ions at that structure, its Hartree–Fock orbitals and its dipole in small fields, in PySCF, 2 runs (14 to 15 atoms): 853 to 884 s each on 8 vCPUs (AMD EPYC).", "CCSD(T) in a quadruple-zeta basis, in PySCF, 5 runs (15 atoms): 623 to 9,281 s each on 32 vCPUs (AMD EPYC, Intel Xeon).", "search over the ions' shapes, conformers and spins, with the learned potential OrbMol-v2, 3 runs (13 to 15 atoms): 29 to 58 s each on 4 vCPUs (AMD EPYC).", "ωB97X-D3(BJ) relaxations of a cation, with its vibrations, and its single points in four functionals and with spin–orbit coupling, in PySCF, 2 runs (14 to 15 atoms): 266 to 1,059 s each on 8 vCPUs (AMD EPYC).", "ωB97X-D3(BJ) relaxations of an anion, with its vibrations, and its single points in four functionals and with spin–orbit coupling, in PySCF, 2 runs (14 to 15 atoms): 745 to 1,282 s each on 8 vCPUs (AMD EPYC, Intel Xeon).", "ωB97X-D3(BJ) relaxations of an anion, with its vibrations, and its single points in four functionals and with spin–orbit coupling, in PySCF, 3 runs (1 to 15 atoms): 13 to 765 s each on 4 vCPUs (AMD EPYC).", "search over shapes, conformers and spins, with the learned potential OrbMol-v2 (14 atoms): 31 s on 4 vCPUs (AMD EPYC).", "CCSD(T) in a quadruple-zeta basis, in PySCF, 5 runs (14 atoms): 303 to 3,191 s each on 16 vCPUs (AMD EPYC, Intel Xeon).", "ωB97X-D3(BJ) relaxations of a neutral species, with its vibrations, and its single points in four functionals and with spin–orbit coupling, and its ions at that structure, its Hartree–Fock orbitals and its dipole in small fields, in PySCF, 3 runs (1 to 13 atoms): 20 to 248 s each on 4 vCPUs (AMD EPYC).", "CCSD(T) in a quadruple-zeta basis, in PySCF, 3 runs (1 atoms): 6 to 10 s each on 4 vCPUs (AMD EPYC).", "ωB97X-D3(BJ) relaxations of a cation, with its vibrations, and its single points in four functionals and with spin–orbit coupling, in PySCF, 3 runs (1 to 13 atoms): 14 to 298 s each on 4 vCPUs (AMD EPYC).", "CCSD(T) in a quadruple-zeta basis, in PySCF, 5 runs (2 to 13 atoms): 75 to 280 s each on 8 vCPUs (AMD EPYC).", "ωB97X-D3(BJ) relaxations of an anion, in PySCF (13 atoms): 48 s on 4 vCPUs (AMD EPYC)."]}